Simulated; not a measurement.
{"subject": "A step of wet etching: the Si–Si bond of Si(SiH₃)₂F–SiH₃, attacked in water by water, helped by NH₃, with 3 further water molecules", "context": "The cluster is a free molecule that stands for one site of silicon, with no lattice to hold it. The etchant is met in ammonia and the SC-1 clean. Clusters and etchants are crossed systematically, so this needn't be a workable etch, and one step's rate isn't a film's etch rate.", "cluster_smiles": "F[Si:1]([SiH3])([SiH3])[SiH3:2]", "etchant_smiles": "[OH2:3].N", "numbered_atoms": "1 is the centre, 2 leaves it, and 3 or an atom like it attacks. Protons on N, O, S and halogens are free to move, so the names are of the starting forms.", "total_charge": 0, "method": {"search": "A learned potential (OrbMol-v2), with a correction for the solvent that we fitted to DFT, searched at random for the complexes, intermediates and saddles, with protons passing directly or by way of the other molecules. It kept only paths on which the named etchant breaks the named bond, though a water may bind the centre too, and which leave the cluster's other bonds whole. So an attack by another of the molecules, on another bond or on a capping group may be faster. Most of that search ran on a quicker network that we taught to copy the potential, which then refined the lowest. All structures are closed shells, so no path by way of radicals, or of the solid's own electrons and holes, was searched.", "structures_and_vibrations": "B3LYP-D4 in PySCF, in a C-PCM continuum of water with SMD's radii (but at least 2 Å for metals), then converged the lowest candidates, followed each saddle downhill to both its ends by relaxations in short steps, and gave the vibrations, by differences of its forces. Its basis is def2-SVP on H to F, and def2-TZVP on heavier atoms without the main groups' f functions, with diffuse functions on N, chalcogens and halogens. Every structure, vibration and energy here is from DFT or beyond. ", "energies": "Final energies are single points by PySCF, in the def2-TZVPD basis with density fitting, in SMD's continuum of water at 25 °C, with SMD18's radii for Br and I and at least 2 Å for each metal. Elements past Kr have def2's scalar-relativistic core potentials, and there is no other relativity, no spin–orbit coupling and no counterpoise correction. The second continuum is C-PCM, with 1.2 times the van der Waals radii (1.32 Å for H, and at least 2.4 Å for metals) and no surface tensions. The values in a vacuum are on the same structures. There most ions with two or more negative charges don't bind their last electrons, which only the basis holds in. CCSD(T) is a composite estimate of its basis limit in a vacuum, with ωB97M-V's solvation energy added: Hartree–Fock in quadruple zeta, MP2's correlation extrapolated from triple and quadruple zeta (both by PySCF), and Psi4's DLPNO-CCSD(T) less its local MP2 in triple zeta, with its normal cut-offs, but for a tight one on pairs and looser ones on triples. The bases are jun-cc-pV(n+d)Z for H, B to F and Al to Cl, cc-pwCVnZ for the d block, and aug-cc-pwCVnZ less its highest diffuse shell for the heavier p block, with core potentials from Cu on. The d block's outer cores and the heavier p block's d shells are correlated, and other cores are frozen. On 14 small reactions of ours, the local approximation was 0.014 eV (0.6% of their mean size) from canonical CCSD(T) on average, and at most 0.04 eV (3%), and bound every complex a little too weakly.", "charges_and_bond_orders": "Charges, Wiberg's bond orders (both in intrinsic atomic orbitals) and frontier levels are ωB97M-V's in SMD. Atoms are numbered by their lines in that point's own structure, and angles are in degrees.", "free_energies": "A free energy adds to each method's energy the zero-point and thermal terms of a rigid rotor and harmonic oscillator, with Grimme's free-rotor entropy for soft modes, at 1 mol/L. Each state is the lowest arrangement that was found for it, with no symmetry number or entropy of conformers, so values are for one bond. Changes of conformer and of hydrogen bonds, the moves of protons away from an intermediate's centre or within the reactants' and products' complexes, and a metal's uptake of water are all taken to be fast.", "barriers_and_rates": "The barrier is the largest rise in free energy along the path, from the separate reactants, their complex, or any intermediate that is reached before that rise's top. B3LYP-D4, with estimated thermal terms, judges which minima off the path are so reached. But where such a minimum seemed deep enough to raise the barrier, and its way in lay within about 30 kJ/mol of that top, ωB97M-V at 25 °C settles it for all methods. Every method's barrier is along the path that is lowest by ωB97M-V, which needn't be its own lowest. Rates are Eyring's, with no tunnelling or recrossing. The continuum is that of pure water at 25 °C at every temperature, which is a rough stand-in for a hot or concentrated bath, and its own entropy is counted in the energy. Bringing molecules together costs a gas's entropy here, so a barrier from the separate reactants probably grows too fast with temperature, by roughly 15 kJ/mol in 100 K, and these rates give no reliable activation energy."}, "known_errors": "These calculations missed their check against measurements, in every method. On 31 measured rates of molecules in water, ωB97M-V's barriers are 13 kJ/mol (17%) off on average, which is over a hundredfold in rate. It orders 49 of 53 clearly different pairs of molecules' rates rightly, but its differences are about as far off as the measured ones are large. Against 19 etch rates of Si, Ge and their compounds, each taken as one site's barrier, it's 27 kJ/mol (30%) off, and orders only 16 of 21 clear pairs rightly, so it doesn't predict selectivities. Its 22 activation energies are 30 kJ/mol (51%) too low on average. No molecule tested an oxidation, fluoride's attack on Si, or any bond of Si or Ge but Si–O, and nothing tested HfO₂, ZrO₂, a low-k film or any III–V compound but AlN. For Si–Si and Si–H bonds, ωB97M-V's barriers are 4 kJ/mol (5%) off on average against five etch rates of silicon, in baths with no oxidant. Water's own path also runs in such a bath, so a barrier above water's doesn't mean that this etchant slows the step. In our own tests, three new searches in place of the one, with an earlier and less thorough way of following them up, moved 102 barriers by 4 kJ/mol (6%) on average, 13 of them by over 10, and by at most 26. Converging and vibrating the structures again in a triple-zeta basis on every atom moved 21 smaller cases' barriers by 1.2 kJ/mol (1.4%) on average, and by at most 4. The forces leave out the grid's response. Adding it, on a finer grid, moved 34 structures' free energies by 0.3 kJ/mol on average (0.4% of a typical barrier), and by at most 3.", "separate_reactants": {"about": "The zero of every level is the cluster alone at 1 mol/L, and the etchant together with its waters at 1 mol/L, each in the continuum.", "cluster": {"centre": "Si2", "centre's_charge": 0.55, "centre's_neighbours": [{"atoms": "Si2–Si5", "group": "SiH₃, which leaves", "length_ang": 2.353, "bond_order": 0.97, "charge": 0.38}, {"atoms": "Si2–F1", "group": "F", "length_ang": 1.655, "bond_order": 0.59, "charge": -0.59, "hydrogen_bonds_accepted": 0, "angle_from_the_leaving_atom": 108}, {"atoms": "Si2–Si3", "group": "SiH₃", "length_ang": 2.353, "bond_order": 0.97, "charge": 0.38, "angle_from_the_leaving_atom": 111}, {"atoms": "Si2–Si4", "group": "SiH₃", "length_ang": 2.353, "bond_order": 0.97, "charge": 0.38, "angle_from_the_leaving_atom": 111}], "highest_filled_eV": -9.659, "lowest_empty_eV": 0.557}, "etchant_with_its_waters": {"molecules": "NH₃ + 4 H₂O", "highest_filled_eV": -10.638, "imaginary_modes_counted_as_real_per_cm": ["34i"]}}, "mechanism": "associative: the centre takes a new group, and the bond breaks afterwards", "lowest_path_found": [{"point": "the reactants' complex", "molecules": "Si₄H₉F + NH₃ + 4 H₂O", "free_energy_at_25_C_kJ_per_mol": {"ωB97M-V": 19.2, "PBE0-D3(BJ)": 23.4, "r²SCAN-D4": 21.3, "LC-ωPBE-D3(BJ)": 20.4, "ωB97M-V in C-PCM": 22.8}, "energy_without_thermal_terms_by_ωB97M-V_kJ_per_mol": -43.2, "centre": "Si2", "centre's_charge": 0.54, "centre's_neighbours": [{"atoms": "Si2–Si5", "group": "SiH₃, which leaves", "length_ang": 2.348, "bond_order": 0.97, "charge": 0.39}, {"atoms": "Si2–F1", "group": "F", "length_ang": 1.683, "bond_order": 0.53, "charge": -0.62, "hydrogen_bonds_accepted": 0, "angle_from_the_leaving_atom": 103}, {"atoms": "Si2–Si3", "group": "SiH₃", "length_ang": 2.353, "bond_order": 0.97, "charge": 0.38, "angle_from_the_leaving_atom": 115}, {"atoms": "Si2–Si4", "group": "SiH₃", "length_ang": 2.351, "bond_order": 0.97, "charge": 0.39, "angle_from_the_leaving_atom": 116}]}, {"point": "saddle 1", "what": "Between the two ends of its descents, Si2–O6 forms and H21 moves from O6 to N7.", "unstable_mode_per_cm": "739i", "that_mode_mostly_changes": ["N7–H21", "O6–H21"], "free_energy_at_25_C_kJ_per_mol": {"ωB97M-V": 28.9, "PBE0-D3(BJ)": 27.3, "r²SCAN-D4": 22.9, "LC-ωPBE-D3(BJ)": 24.1, "ωB97M-V in C-PCM": 33.1}, "energy_without_thermal_terms_by_ωB97M-V_kJ_per_mol": -27.9, "centre": "Si2", "centre's_charge": 0.56, "centre's_neighbours": [{"atoms": "Si2–Si5", "group": "SiH₃, which leaves", "length_ang": 2.351, "bond_order": 0.96, "charge": 0.37}, {"atoms": "Si2–F1", "group": "F", "length_ang": 1.784, "bond_order": 0.41, "charge": -0.68, "hydrogen_bonds_accepted": 0, "angle_from_the_leaving_atom": 89}, {"atoms": "Si2–Si3", "group": "SiH₃", "length_ang": 2.352, "bond_order": 0.96, "charge": 0.37, "angle_from_the_leaving_atom": 120}, {"atoms": "Si2–Si4", "group": "SiH₃", "length_ang": 2.35, "bond_order": 0.96, "charge": 0.37, "angle_from_the_leaving_atom": 122}, {"atoms": "Si2–O6", "group": "OH₂", "length_ang": 2.011, "bond_order": 0.36, "charge": -0.78, "hydrogen_bonds_accepted": 1, "angle_from_the_leaving_atom": 91}], "other_changing_bonds": [{"atoms": "O6–H21", "length_ang": 1.178, "bond_order": 0.46}, {"atoms": "N7–H21", "length_ang": 1.332, "bond_order": 0.4}], "other_imaginary_modes_counted_as_real_per_cm": ["40i"]}, {"point": "intermediate 1", "what": "an adduct", "molecules": "Si₄H₁₀OF⁻ + NH₄⁺ + 3 H₂O", "free_energy_at_25_C_kJ_per_mol": {"ωB97M-V": 19.2, "PBE0-D3(BJ)": 24.5, "r²SCAN-D4": 20.7, "LC-ωPBE-D3(BJ)": 16.6, "ωB97M-V in C-PCM": 25.0}, "energy_without_thermal_terms_by_ωB97M-V_kJ_per_mol": -51.3, "centre": "Si2", "centre's_charge": 0.52, "centre's_neighbours": [{"atoms": "Si2–Si5", "group": "SiH₃, which leaves", "length_ang": 2.337, "bond_order": 0.97, "charge": 0.39}, {"atoms": "Si2–F1", "group": "F", "length_ang": 2.278, "bond_order": 0.16, "charge": -0.7, "hydrogen_bonds_accepted": 1, "angle_from_the_leaving_atom": 77}, {"atoms": "Si2–Si3", "group": "SiH₃", "length_ang": 2.342, "bond_order": 0.96, "charge": 0.39, "angle_from_the_leaving_atom": 113}, {"atoms": "Si2–Si4", "group": "SiH₃", "length_ang": 2.343, "bond_order": 0.96, "charge": 0.37, "angle_from_the_leaving_atom": 119}, {"atoms": "Si2–O9", "group": "OH", "length_ang": 1.745, "bond_order": 0.6, "charge": -0.9, "hydrogen_bonds_accepted": 1, "angle_from_the_leaving_atom": 99}]}, {"point": "saddle 2", "what": "Between the two ends of its descents, Si2–Si5 breaks.", "unstable_mode_per_cm": "110i", "that_mode_mostly_changes": ["Si2–Si5"], "free_energy_at_25_C_kJ_per_mol": {"ωB97M-V": 45.7, "PBE0-D3(BJ)": 47.6, "r²SCAN-D4": 48.1, "LC-ωPBE-D3(BJ)": 57.2, "ωB97M-V in C-PCM": 50.3}, "energy_without_thermal_terms_by_ωB97M-V_kJ_per_mol": -21.2, "centre": "Si2", "centre's_charge": 1.04, "centre's_neighbours": [{"atoms": "Si2–Si5", "group": "SiH₃, which leaves", "length_ang": 3.323, "bond_order": 0.19, "charge": -0.25}, {"atoms": "Si2–F1", "group": "F", "length_ang": 1.677, "bond_order": 0.53, "charge": -0.62, "hydrogen_bonds_accepted": 0, "angle_from_the_leaving_atom": 169}, {"atoms": "Si2–Si3", "group": "SiH₃", "length_ang": 2.342, "bond_order": 0.94, "charge": 0.32, "angle_from_the_leaving_atom": 73}, {"atoms": "Si2–Si4", "group": "SiH₃", "length_ang": 2.344, "bond_order": 0.95, "charge": 0.34, "angle_from_the_leaving_atom": 73}, {"atoms": "Si2–O8", "group": "OH", "length_ang": 1.659, "bond_order": 0.76, "charge": -0.89, "hydrogen_bonds_accepted": 1, "angle_from_the_leaving_atom": 89}]}, {"point": "intermediate 2", "what": "an intermediate with the bond broken and a new group on the centre", "molecules": "Si₃H₇OF + SiH₃⁻ + NH₄⁺ + 3 H₂O", "free_energy_at_25_C_kJ_per_mol": {"ωB97M-V": 44.5, "PBE0-D3(BJ)": 48.6, "r²SCAN-D4": 47.2, "LC-ωPBE-D3(BJ)": 58.8, "ωB97M-V in C-PCM": 48.3}, "energy_without_thermal_terms_by_ωB97M-V_kJ_per_mol": -20.8, "centre": "Si2", "centre's_charge": 1.1, "centre's_neighbours": [{"atoms": "Si2–Si5", "group": "SiH₃, which leaves", "length_ang": 3.974, "bond_order": 0, "charge": -0.25}, {"atoms": "Si2–F1", "group": "F", "length_ang": 1.652, "bond_order": 0.58, "charge": -0.6, "hydrogen_bonds_accepted": 0, "angle_from_the_leaving_atom": 177}, {"atoms": "Si2–Si3", "group": "SiH₃", "length_ang": 2.361, "bond_order": 0.93, "charge": 0.33, "angle_from_the_leaving_atom": 73}, {"atoms": "Si2–Si4", "group": "SiH₃", "length_ang": 2.357, "bond_order": 0.94, "charge": 0.35, "angle_from_the_leaving_atom": 78}, {"atoms": "Si2–O8", "group": "OH", "length_ang": 1.647, "bond_order": 0.79, "charge": -0.9, "hydrogen_bonds_accepted": 1, "angle_from_the_leaving_atom": 74}]}, {"point": "saddle 3", "what": "Between the two ends of its descents, H25 moves from O8 to Si5.", "unstable_mode_per_cm": "887i", "that_mode_mostly_changes": ["O8–H25", "Si5–H25"], "free_energy_at_25_C_kJ_per_mol": {"ωB97M-V": 42.7, "PBE0-D3(BJ)": 41.5, "r²SCAN-D4": 33.8, "LC-ωPBE-D3(BJ)": 54.0, "ωB97M-V in C-PCM": 52.0}, "energy_without_thermal_terms_by_ωB97M-V_kJ_per_mol": -6.5, "note": "By ωB97M-V, with the thermal terms, it lies under a neighbouring minimum, and so is no barrier from that side.", "centre": "Si2", "centre's_charge": 1.11, "centre's_neighbours": [{"atoms": "Si2–Si5", "group": "SiH₃, which leaves", "length_ang": 3.976, "bond_order": 0, "charge": -0.07}, {"atoms": "Si2–F1", "group": "F", "length_ang": 1.651, "bond_order": 0.58, "charge": -0.6, "hydrogen_bonds_accepted": 0, "angle_from_the_leaving_atom": 97}, {"atoms": "Si2–Si3", "group": "SiH₃", "length_ang": 2.355, "bond_order": 0.94, "charge": 0.34, "angle_from_the_leaving_atom": 153}, {"atoms": "Si2–Si4", "group": "SiH₃", "length_ang": 2.363, "bond_order": 0.92, "charge": 0.29, "angle_from_the_leaving_atom": 73}, {"atoms": "Si2–O8", "group": "OH", "length_ang": 1.626, "bond_order": 0.86, "charge": -0.96, "hydrogen_bonds_accepted": 1, "angle_from_the_leaving_atom": 46}], "other_changing_bonds": [{"atoms": "Si5–H25", "length_ang": 1.915, "bond_order": 0.46}, {"atoms": "O8–H25", "length_ang": 1.17, "bond_order": 0.46}], "other_imaginary_modes_counted_as_real_per_cm": ["20i"]}, {"point": "the products' complex", "molecules": "Si₃H₆OF⁻ + SiH₄ + NH₄⁺ + 3 H₂O", "free_energy_at_25_C_kJ_per_mol": {"ωB97M-V": -82.3, "PBE0-D3(BJ)": -68.2, "r²SCAN-D4": -81.9, "LC-ωPBE-D3(BJ)": -76.5, "ωB97M-V in C-PCM": -73.6}, "energy_without_thermal_terms_by_ωB97M-V_kJ_per_mol": -131.6, "centre": "Si2", "centre's_charge": 1.14, "centre's_neighbours": [{"atoms": "Si2–Si5", "group": "SiH₄, which leaves", "length_ang": 4.442, "bond_order": 0, "charge": 0.57}, {"atoms": "Si2–F1", "group": "F", "length_ang": 1.657, "bond_order": 0.57, "charge": -0.61, "hydrogen_bonds_accepted": 0}, {"atoms": "Si2–Si3", "group": "SiH₃", "length_ang": 2.365, "bond_order": 0.91, "charge": 0.29}, {"atoms": "Si2–Si4", "group": "SiH₃", "length_ang": 2.374, "bond_order": 0.9, "charge": 0.28}, {"atoms": "Si2–O6", "group": "O", "length_ang": 1.596, "bond_order": 0.95, "charge": -1.02, "hydrogen_bonds_accepted": 3}], "imaginary_modes_counted_as_real_per_cm": ["22i"]}], "barrier": {"at_25_C_kJ_per_mol": {"ωB97M-V": 45.7, "PBE0-D3(BJ)": 48.6, "r²SCAN-D4": 48.1, "LC-ωPBE-D3(BJ)": 58.8, "ωB97M-V in C-PCM": 52.0}, "range_over_the_methods_kJ_per_mol": 13.1, "that_range_as_percent_of_ωB97M-V's_barrier": 29, "by_ωB97M-V_it_runs": "from the separate reactants to saddle 2", "its_parts_by_ωB97M-V_kJ_per_mol": {"energy_in_a_vacuum": 25.1, "the_continuum": -46.3, "zero_point_energy": 9.1, "thermal_enthalpy": -1.8, "minus_T_times_entropy": 59.7}, "the_same_rise_by_the_structures'_B3LYP-D4_kJ_per_mol": 64.4}, "rates": [{"celsius": 25, "barrier_by_ωB97M-V_kJ_per_mol": 45.7, "log10_of_the_rate_per_second_with_1_mol_per_L_of_etchant": {"ωB97M-V": 4.8, "PBE0-D3(BJ)": 4.3, "r²SCAN-D4": 4.4, "LC-ωPBE-D3(BJ)": 2.5, "ωB97M-V in C-PCM": 3.7}, "log10_of_the_dilute_rate_constant_from_the_separate_reactants_by_ωB97M-V_L_per_mol_s": 4.8}, {"celsius": 80, "barrier_by_ωB97M-V_kJ_per_mol": 56.7, "log10_of_the_rate_per_second_with_1_mol_per_L_of_etchant": {"ωB97M-V": 4.5, "PBE0-D3(BJ)": 4.1, "r²SCAN-D4": 4.1, "LC-ωPBE-D3(BJ)": 2.6, "ωB97M-V in C-PCM": 3.7}}], "another_path": {"mechanism": "associative: the centre takes a new group, and the bond breaks afterwards", "points": ["the reactants' complex", "saddle 1", "intermediate 1", {"point": "saddle 4", "what": "Between the two ends of its descents, Si2–Si5 breaks and H26 moves from O8 to Si5.", "unstable_mode_per_cm": "52i", "that_mode_mostly_changes": ["Si2–Si5"], "free_energy_at_25_C_kJ_per_mol": {"ωB97M-V": 56.5, "PBE0-D3(BJ)": 59.4, "r²SCAN-D4": 55.4, "LC-ωPBE-D3(BJ)": 70.3, "ωB97M-V in C-PCM": 60.8}, "energy_without_thermal_terms_by_ωB97M-V_kJ_per_mol": -2.2, "centre": "Si2", "centre's_charge": 1.08, "centre's_neighbours": [{"atoms": "Si2–Si5", "group": "SiH₃, which leaves", "length_ang": 3.694, "bond_order": 0.07, "charge": -0.26}, {"atoms": "Si2–F1", "group": "F", "length_ang": 1.647, "bond_order": 0.6, "charge": -0.58, "hydrogen_bonds_accepted": 1, "angle_from_the_leaving_atom": 162}, {"atoms": "Si2–Si3", "group": "SiH₃", "length_ang": 2.356, "bond_order": 0.94, "charge": 0.34, "angle_from_the_leaving_atom": 75}, {"atoms": "Si2–Si4", "group": "SiH₃", "length_ang": 2.36, "bond_order": 0.93, "charge": 0.33, "angle_from_the_leaving_atom": 88}, {"atoms": "Si2–O8", "group": "OH", "length_ang": 1.668, "bond_order": 0.7, "charge": -0.88, "hydrogen_bonds_accepted": 2, "angle_from_the_leaving_atom": 62}], "other_changing_bonds": [{"atoms": "O8–H26", "length_ang": 1.023, "bond_order": 0.66}]}, "the products' complex"], "barrier_at_25_C_kJ_per_mol": {"ωB97M-V": 56.5, "PBE0-D3(BJ)": 59.4, "r²SCAN-D4": 55.4, "LC-ωPBE-D3(BJ)": 70.3, "ωB97M-V in C-PCM": 60.8}}, "net_reaction": {"about": "That bond's reaction with the neutral reagent, between separate molecules in the continuum with no explicit water, each at 1 mol/L but for water, which is pure. Against eight measured equilibria, ωB97M-V's net reactions are 28 kJ/mol (109%) too favourable for the four in which HF replaces a borate's OH, and 6 (47%) off on average for the rest.", "smiles": "F[Si]([SiH3])([SiH3])[SiH3] + O >> O[Si](F)([SiH3])[SiH3] + [SiH4]", "free_energy_at_25_C_kJ_per_mol": {"ωB97M-V": -101.8, "PBE0-D3(BJ)": -79.6, "r²SCAN-D4": -94.0, "LC-ωPBE-D3(BJ)": -87.3, "CCSD(T)": -95.5, "ωB97M-V in C-PCM": -106.1}, "energy_without_thermal_terms_by_ωB97M-V_kJ_per_mol": -86.4}, "starts_in_the_search": 9287, "series": ["Si–SiH₃, with F or SiH₃ on the centre, in which what changes is the number of SiH₃ groups on the centre", "MF with three M′H₃ groups, one of which leaves, in which what changes is the elements M and M′", "Si(SiH₃)₂F–SiH₃ with each etchant"], "structures_ang": {"the separate cluster": ["F -0.665 1.652 -1.387", "Si -0.177 0.442 -0.370", "Si -0.262 -1.583 -1.567", "Si 2.020 0.928 0.317", "Si -1.659 0.408 1.457", "H 0.639 -1.534 -2.748", "H 0.185 -2.668 -0.656", "H -1.647 -1.870 -2.024", "H 2.937 0.975 -0.852", "H 2.462 -0.149 1.241", "H 2.073 2.232 1.028", "H -1.228 -0.676 2.378", "H -1.630 1.705 2.182", "H -3.047 0.138 1.001"], "the reactants' complex": ["F 0.260 -3.361 -1.911", "Si 0.060 -1.948 -1.019", "Si 1.542 -0.458 -2.075", "Si 0.718 -2.587 1.146", "Si -2.220 -1.456 -1.291", "O -0.275 0.231 0.392", "N -1.934 0.108 2.527", "O 1.632 3.491 -0.359", "O -0.890 2.562 -0.955", "O 1.961 1.419 1.415", "H 0.844 0.759 -2.562", "H 2.632 -0.039 -1.157", "H 2.166 -1.129 -3.250", "H -0.401 -2.466 2.115", "H 1.850 -1.755 1.631", "H 1.164 -4.008 1.139", "H -2.411 -0.107 -1.883", "H -2.856 -2.448 -2.204", "H -2.942 -1.508 0.007", "H -0.564 1.026 -0.118", "H -0.909 0.182 1.185", "H -2.525 -0.725 2.487", "H -2.562 0.912 2.595", "H -1.418 0.062 3.409", "H 2.254 3.386 -1.095", "H 1.857 2.762 0.273", "H -0.953 2.371 -1.903", "H 0.008 2.958 -0.833", "H 2.730 0.864 1.215", "H 1.182 0.904 1.081"], "saddle 1": ["F -0.021 -3.100 -1.501", "Si -0.107 -1.530 -0.658", "Si 1.516 -0.525 -2.032", "Si 0.620 -2.581 1.315", "Si -2.387 -1.390 -1.215", "O -0.201 0.207 0.350", "N -1.708 0.196 2.357", "O 1.626 3.483 -0.436", "O -0.858 2.469 -1.027", "O 2.050 1.420 1.342", "H 1.027 0.743 -2.641", "H 2.736 -0.182 -1.246", "H 1.945 -1.416 -3.145", "H -0.319 -3.672 1.704", "H 0.763 -1.678 2.490", "H 1.945 -3.221 1.082", "H -3.061 -0.152 -0.734", "H -2.567 -1.450 -2.694", "H -3.133 -2.550 -0.649", "H -0.490 0.989 -0.190", "H -0.909 0.204 1.292", "H -2.234 -0.679 2.439", "H -2.390 0.958 2.304", "H -1.175 0.317 3.222", "H 2.251 3.403 -1.172", "H 1.881 2.764 0.195", "H -0.927 2.291 -1.977", "H 0.026 2.901 -0.911", "H 2.826 0.885 1.113", "H 1.275 0.893 1.023"], "intermediate 1": ["F 0.561 1.766 1.134", "Si 0.642 1.002 -1.011", "Si 1.610 3.130 -1.157", "Si -1.656 1.098 -0.565", "Si 1.972 -0.534 0.144", "O -1.383 -2.138 2.201", "N -0.432 0.384 3.095", "O -0.012 -2.278 -2.609", "O 0.753 0.327 -2.616", "O -1.683 -2.664 -0.476", "H 0.677 4.194 -0.696", "H 2.846 3.225 -0.331", "H 2.004 3.483 -2.555", "H -2.083 2.511 -0.360", "H -2.057 0.338 0.646", "H -2.473 0.567 -1.698", "H 2.544 -1.581 -0.753", "H 1.225 -1.244 1.213", "H 3.123 0.157 0.785", "H -0.835 -2.860 2.541", "H -1.432 -2.295 1.225", "H -1.221 0.884 3.517", "H -0.764 -0.543 2.742", "H 0.281 0.234 3.815", "H 0.801 -2.798 -2.522", "H 0.292 -1.337 -2.671", "H 0.309 0.818 -3.324", "H -0.022 0.964 2.294", "H -2.534 -2.318 -0.783", "H -1.054 -2.493 -1.223"], "saddle 2": ["F 3.581 -0.307 -0.617", "Si 2.025 -0.517 -0.026", "Si 1.333 -2.457 -1.140", "Si 2.386 -0.581 2.289", "Si -0.832 -1.460 1.384", "O -1.919 -0.164 -1.647", "N -0.579 2.209 1.146", "O 1.309 0.913 -0.467", "O -2.934 2.065 -0.381", "O 0.222 0.992 -2.897", "H 1.141 -3.564 -0.167", "H 0.093 -2.272 -1.931", "H 2.383 -2.916 -2.106", "H 2.381 -1.990 2.760", "H 1.378 0.192 3.061", "H 3.725 -0.008 2.617", "H -2.143 -2.096 0.932", "H -1.425 -0.401 2.307", "H -0.466 -2.489 2.437", "H -1.428 -0.629 -0.936", "H -2.489 -0.840 -2.046", "H -0.291 3.153 1.423", "H -1.471 2.249 0.595", "H -0.734 1.639 1.985", "H 0.165 1.761 0.562", "H 0.948 0.993 -1.396", "H -3.056 2.773 -1.032", "H -2.671 1.273 -0.906", "H 0.000 1.886 -3.198", "H -0.632 0.592 -2.606"], "intermediate 2": ["F 3.711 0.975 -0.177", "Si 2.328 0.125 0.132", "Si 2.386 -1.676 -1.392", "Si 2.410 -0.364 2.436", "Si -1.021 -1.949 0.659", "O -2.210 -0.263 -1.912", "N -1.217 1.569 1.439", "O 1.086 1.170 -0.146", "O -3.211 1.876 -0.521", "O -0.010 1.218 -2.530", "H 1.102 -1.819 -2.121", "H 3.469 -1.457 -2.391", "H 2.679 -2.938 -0.666", "H 2.635 -1.815 2.652", "H 1.155 0.049 3.112", "H 3.542 0.377 3.063", "H -0.971 -3.400 1.128", "H -1.352 -1.336 2.025", "H 0.488 -1.692 0.747", "H -1.910 -0.893 -1.176", "H -2.676 -0.814 -2.561", "H -2.004 1.729 0.764", "H -1.386 0.696 1.956", "H -1.151 2.350 2.099", "H -0.323 1.474 0.907", "H 0.688 1.226 -1.071", "H -2.977 1.092 -1.076", "H -4.110 1.704 -0.203", "H -0.318 2.102 -2.780", "H -0.832 0.680 -2.396"], "saddle 3": ["F 3.631 1.572 -0.101", "Si 2.317 0.622 0.209", "Si 3.013 -0.844 1.916", "Si 0.593 2.112 0.831", "Si 0.284 1.537 -3.083", "O -0.056 -2.155 -0.888", "N -2.285 -0.500 -1.182", "O 1.927 -0.202 -1.138", "O -2.826 -0.313 1.628", "O -0.925 -2.367 1.737", "H 1.849 -1.582 2.474", "H 3.651 -0.082 3.023", "H 3.993 -1.834 1.395", "H -0.713 1.403 0.804", "H 0.813 2.621 2.213", "H 0.514 3.283 -0.083", "H 0.734 2.964 -3.304", "H -1.157 1.788 -2.663", "H 0.058 1.093 -4.513", "H 0.693 -1.519 -0.945", "H -0.240 -2.267 0.074", "H -3.044 -0.921 -1.727", "H -2.596 -0.349 -0.201", "H -1.447 -1.139 -1.170", "H 1.317 0.430 -1.911", "H -2.022 0.399 -1.609", "H -3.699 -0.498 2.009", "H -2.550 0.532 2.021", "H -0.251 -2.147 2.398", "H -1.578 -1.634 1.785"], "the products' complex": ["F -2.160 -1.112 2.603", "Si -0.991 -0.299 1.756", "Si -1.627 1.974 1.909", "Si 1.015 -0.728 2.950", "Si 1.991 2.066 -0.536", "O -0.954 -0.830 0.251", "N 1.107 -1.924 -1.055", "O 0.629 -0.350 -3.375", "O -1.461 0.632 -1.909", "O -2.532 -2.787 -0.709", "H -2.921 2.232 1.218", "H -1.765 2.410 3.327", "H -0.593 2.837 1.274", "H 1.865 0.493 3.000", "H 1.810 -1.807 2.297", "H 0.743 -1.143 4.354", "H 2.456 3.035 0.486", "H 0.837 2.635 -1.272", "H 3.094 1.782 -1.487", "H 1.584 0.807 0.129", "H 0.308 -1.534 -0.459", "H 0.978 -2.928 -1.213", "H 2.005 -1.772 -0.587", "H 1.094 -1.417 -1.967", "H -0.124 0.097 -2.909", "H 1.256 0.358 -3.586", "H -1.327 1.564 -1.684", "H -1.291 0.130 -1.059", "H -1.976 -2.053 -0.336", "H -3.049 -2.369 -1.413"], "saddle 4": ["F 1.831 -0.710 -0.287", "Si 0.325 -1.244 0.113", "Si -0.260 -2.928 -1.428", "Si 0.424 -1.900 2.378", "Si -3.352 -1.508 0.353", "O 0.109 2.206 1.669", "N -0.089 2.196 -2.000", "O -0.579 0.143 -0.086", "O 2.746 1.827 0.958", "O 2.469 3.154 -1.419", "H 0.958 -3.682 -1.838", "H -1.212 -3.879 -0.803", "H -0.878 -2.328 -2.639", "H 1.785 -2.403 2.709", "H -0.558 -2.984 2.633", "H 0.113 -0.743 3.258", "H -4.025 -2.187 -0.833", "H -4.578 -0.801 0.917", "H -3.345 -2.700 1.299", "H -0.105 1.927 2.573", "H -0.248 1.492 1.094", "H -0.167 1.855 -2.964", "H -0.771 2.950 -1.859", "H 0.883 2.562 -1.829", "H -0.294 1.418 -1.336", "H -1.554 -0.152 0.006", "H 2.733 0.902 0.661", "H 1.829 1.981 1.296", "H 3.154 2.848 -2.033", "H 2.657 2.687 -0.564"]}, "run_times": ["search by a learned potential (OrbMol-v2) plus a model of solvation (30 atoms): 776 s on 32 vCPUs (AMD EPYC).", "convergence of saddles, with the descents to their ends, by B3LYP-D4 in C-PCM water, in PySCF, 4 runs (30 atoms): 736 to 1,872 s each on 8 vCPUs (AMD EPYC).", "relaxation of the lowest candidates by B3LYP-D4 in C-PCM water, in PySCF, 5 runs (30 atoms): 99 to 781 s each on 8 vCPUs (AMD EPYC, Intel Xeon).", "vibrations by B3LYP-D4 in C-PCM water, in PySCF, 8 runs (30 atoms): 617 to 1,268 s each on 32 vCPUs (AMD EPYC, Intel Xeon).", "search by a learned potential (OrbMol-v2) plus a model of solvation, 3 runs (12 to 16 atoms): 19 to 433 s each on 16 vCPUs (AMD EPYC, Intel Xeon).", "relaxation of the lowest candidates by B3LYP-D4 in C-PCM water, in PySCF, 5 runs (3 to 16 atoms): 15 to 155 s each on 4 vCPUs (AMD EPYC).", "vibrations by B3LYP-D4 in C-PCM water, in PySCF (14 atoms): 146 s on 16 vCPUs (AMD EPYC).", "vibrations by B3LYP-D4 in C-PCM water, in PySCF, 4 runs (3 to 16 atoms): 7 to 267 s each on 4 vCPUs (AMD EPYC).", "search by a learned potential (OrbMol-v2) plus a model of solvation, 2 runs (3 to 5 atoms): 10 to 16 s each on 4 vCPUs (AMD EPYC).", "def2-TZVPD single points in PySCF, in four functionals in SMD water, and in ωB97M-V also in C-PCM and a vacuum, 13 runs (3 to 30 atoms): 18 to 1,605 s each on 4 vCPUs (AMD EPYC, Intel Xeon)."]}